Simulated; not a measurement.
{"material": "ZnSe₀.₆₂₅Te₀.₃₇₅/InP on InP(110)", "family": "junctions between semiconductors of different families", "design": {"substrate": "InP", "face": "110", "first": "ZnSe0.625Te0.375", "second": "InP"}, "junction": "ZnSe₀.₆₂₅Te₀.₃₇₅/InP on InP(110)", "substrate": "InP", "face": "110", "method": "VASP. Each layer is strained to the substrate's lattice and relaxed in r²SCAN+rVV10. Its band edges are HSE06's, plus the shift that spin–orbit coupling gives the valence edge in r²SCAN. A superlattice of the two, relaxed in r²SCAN, lines them up. An alloy's conduction edge is the centre of its lowest unfolded valley. Its valence edge comes from the centre of its cell's three top levels, split again by the standard three-band formula, with its parents' calculated splitting under this strain and the cell's own strength of spin–orbit coupling.", "check_against_measurements": {"summary": "Against 14 measured junctions between families, the barrier for holes missed by 0.38 eV on average and by up to 0.75. Ten have germanium or its tin alloy as one side, six of them from one laboratory, and all ten steps came out too large in size. Only two join a III–V to a II–VI, and both came out about 0.2 eV too small. The other two, with silicon and copper chloride, came out 0.6 eV too small, and silicon-rich layers were left out of these rules after that was seen. Ten were measured on (001), where the offset depends on the interface's make-up, and all were calculated on (110). Barriers for electrons missed by 0.34 on average, their changes were no better than predicting none, and the gaps weren't scored.", "properties": {"barrier for holes": {"bar": "missed, with values 0.38 eV off on average against a bar of 0.34, though its error in a change is 0.17 where predicting no change has 0.49", "least_change_taken_as_resolved": "0.65 eV"}}, "failed": {"barrier for electrons": "an error in a change of 0.34 eV, against a bar of 0.17 and 0.33 for predicting no change"}}, "limits": "The atoms are at rest and the interfaces abrupt. Each layer is taken as coherent and uniform, whether or not it could be grown so. This method's gaps are mostly too small, by up to about 0.3 eV in cubic III–V compounds, 0.5 in cubic II–VI ones and 0.9 in ZnO, so it can close a narrow gap that is really open. Real interfaces between families mix and dope each other, which is left out. Against the centre of the top levels in cells of 256 atoms, in r²SCAN without spin–orbit coupling, an alloy's valence edge was mostly within 0.04 eV, but up to 0.12 too low in alloys of very unlike anions, whose highest, partly localised level lay up to 0.18 above it. The small cell also mixes the valleys, so the conduction edge can lie 0.3 eV above the cell's lowest level, and is then uncertain by about 0.1.", "definition": "A barrier is the step in energy that a carrier meets in passing from the first layer into the second, as the mean of the superlattice's two interfaces. For electrons it is the second layer's conduction edge less the first's, and for holes the first layer's valence edge less the second's.", "barriers_eV": {"HSE06": {"electrons": -0.399, "holes": -0.091}, "HSE06 with spin–orbit coupling": {"electrons": -0.399, "holes": 0.043}}, "alignment_as_calculated": "of type II, with electrons in the second layer and holes in the first, whose edges lie 1.34 eV apart, though its smaller barrier is near enough to zero for the method's error to change the type", "first_layer": {"material": "ZnSe0.625Te0.375", "cell": "one special quasirandom structure of 32 atoms", "unstrained_a_by_Vegards_law_A": 5.812, "mean_strain_in_plane_percent": 1.26, "strain_along_growth_axis_percent": -0.81, "mean_tensile_stress_in_plane_GPa": 1.5, "mean_bond_lengths_A": {"Zn–Se": 2.482, "Zn–Te": 2.619}, "band_gap_eV": {"HSE06": 1.901, "HSE06 with spin–orbit coupling": 1.74}, "HSE06_valleys_above_conduction_edge_eV": {"Γ": [0.0], "L": [0.96, 0.96, 1.11, 1.11], "X": [1.37, 1.37, 1.34], "Δ": [1.45, 1.45, 1.44]}, "splitting_of_top_two_valence_bands_from_its_parents_under_this_strain_eV": 0.093, "small_cells_own_highest_level_above_the_valence_edge_eV": 0.089, "structure_before_relaxing": {"cell_A": [[8.323, 0.0, 0.0], [0.0, 11.77, 0.0], [0.0, 0.0, 8.158]], "symbols": ["Zn", "Se", "Zn", "Se", "Zn", "Se", "Zn", "Se", "Zn", "Se", "Zn", "Se", "Zn", "Se", "Zn", "Te", "Zn", "Se", "Zn", "Se", "Zn", "Se", "Zn", "Te", "Zn", "Te", "Zn", "Te", "Zn", "Te", "Zn", "Te"], "positions_A": [[0.0, 0.0, 1.02], [0.0, 1.471, 3.059], [2.081, 2.942, 3.059], [2.081, 4.414, 1.02], [0.0, 0.0, 5.099], [0.0, 1.471, 7.138], [2.081, 2.942, 7.138], [2.081, 4.414, 5.099], [0.0, 5.885, 1.02], [0.0, 7.356, 3.059], [2.081, 8.828, 3.059], [2.081, 10.299, 1.02], [0.0, 5.885, 5.099], [0.0, 7.356, 7.138], [2.081, 8.828, 7.138], [2.081, 10.299, 5.099], [4.161, 0.0, 1.02], [4.161, 1.471, 3.059], [6.242, 2.942, 3.059], [6.242, 4.414, 1.02], [4.161, 0.0, 5.099], [4.161, 1.471, 7.138], [6.242, 2.942, 7.138], [6.242, 4.414, 5.099], [4.161, 5.885, 1.02], [4.161, 7.356, 3.059], [6.242, 8.828, 3.059], [6.242, 10.299, 1.02], [4.161, 5.885, 5.099], [4.161, 7.356, 7.138], [6.242, 8.828, 7.138], [6.242, 10.299, 5.099]]}, "structure_after_relaxing": {"cell_A": [[8.323, 0.0, 0.0], [0.0, 11.77, 0.0], [0.0, 0.0, 8.153]], "symbols": ["Zn", "Se", "Zn", "Se", "Zn", "Se", "Zn", "Se", "Zn", "Se", "Zn", "Se", "Zn", "Se", "Zn", "Te", "Zn", "Se", "Zn", "Se", "Zn", "Se", "Zn", "Te", "Zn", "Te", "Zn", "Te", "Zn", "Te", "Zn", "Te"], "positions_A": [[0.095, 0.093, 1.019], [0.032, 1.538, 3.021], [2.066, 2.958, 3.047], [2.05, 4.37, 1.019], [0.003, 0.204, 5.095], [0.032, 1.538, 7.169], [2.066, 2.958, 7.144], [2.03, 4.357, 5.095], [0.013, 5.828, 1.019], [0.04, 7.308, 3.026], [1.991, 8.847, 2.957], [2.052, 10.367, 1.019], [0.092, 5.923, 5.095], [0.04, 7.308, 7.165], [1.991, 8.847, 7.234], [2.052, 10.365, 5.095], [4.064, 0.058, 1.019], [4.129, 1.539, 3.022], [6.256, 2.858, 2.959], [6.284, 4.365, 1.019], [4.153, 0.165, 5.095], [4.129, 1.539, 7.169], [6.256, 2.858, 7.232], [6.269, 4.37, 5.095], [4.167, 5.655, 1.019], [4.131, 7.312, 3.027], [6.341, 8.734, 3.056], [6.267, 10.359, 1.019], [4.042, 5.749, 5.095], [4.131, 7.312, 7.164], [6.341, 8.734, 7.134], [6.267, 10.367, 5.095]]}}, "second_layer": {"material": "InP", "cell": "four atoms", "unstrained_a_by_Vegards_law_A": 5.885, "mean_strain_in_plane_percent": 0.0, "strain_along_growth_axis_percent": -0.0, "mean_tensile_stress_in_plane_GPa": -0.0, "mean_bond_lengths_A": {"In–P": 2.548}, "band_gap_eV": {"HSE06": 1.411, "HSE06 with spin–orbit coupling": 1.384}, "HSE06_valleys_above_conduction_edge_eV": {"Γ": [0.0], "L": [0.81, 0.81, 0.81, 0.81], "X": [0.97, 0.97, 0.97], "Δ": [1.04, 1.04, 1.04]}, "r2SCAN_splitting_of_top_two_valence_bands_eV": 0.0, "structure_before_relaxing": {"cell_A": [[4.161, 0.0, 0.0], [0.0, 5.885, 0.0], [0.0, 0.0, 4.161]], "symbols": ["In", "P", "In", "P"], "positions_A": [[0.0, 0.0, 1.04], [0.0, 1.471, 3.121], [2.081, 2.942, 3.121], [2.081, 4.414, 1.04]]}, "structure_after_relaxing": {"cell_A": [[4.161, 0.0, 0.0], [0.0, 5.885, 0.0], [0.0, 0.0, 4.161]], "symbols": ["In", "P", "In", "P"], "positions_A": [[0.0, 0.0, 1.04], [0.0, 1.471, 3.121], [2.081, 2.942, 3.121], [2.081, 4.414, 1.04]]}}, "superlattice_before_relaxing": {"cell_A": [[8.323, 0.0, 0.0], [0.0, 11.77, 0.0], [0.0, 0.0, 32.95]], "symbols": ["Zn", "Se", "Zn", "Se", "Zn", "Se", "Zn", "Se", "Zn", "Se", "Zn", "Se", "Zn", "Se", "Zn", "Te", "Zn", "Se", "Zn", "Se", "Zn", "Se", "Zn", "Te", "Zn", "Te", "Zn", "Te", "Zn", "Te", "Zn", "Te", "Zn", "Se", "Zn", "Se", "Zn", "Se", "Zn", "Se", "Zn", "Se", "Zn", "Se", "Zn", "Se", "Zn", "Te", "Zn", "Se", "Zn", "Se", "Zn", "Se", "Zn", "Te", "Zn", "Te", "Zn", "Te", "Zn", "Te", "Zn", "Te", "In", "P", "In", "P", "In", "P", "In", "P", "In", "P", "In", "P", "In", "P", "In", "P", "In", "P", "In", "P", "In", "P", "In", "P", "In", "P", "In", "P", "In", "P", "In", "P", "In", "P", "In", "P", "In", "P", "In", "P", "In", "P", "In", "P", "In", "P", "In", "P", "In", "P", "In", "P", "In", "P", "In", "P", "In", "P", "In", "P", "In", "P", "In", "P"], "positions_A": [[0.095, 0.093, 1.019], [0.032, 1.538, 3.021], [2.066, 2.958, 3.047], [2.05, 4.37, 1.019], [0.003, 0.204, 5.095], [0.032, 1.538, 7.169], [2.066, 2.958, 7.144], [2.03, 4.357, 5.095], [0.013, 5.828, 1.019], [0.04, 7.308, 3.026], [1.991, 8.847, 2.957], [2.052, 10.367, 1.019], [0.092, 5.923, 5.095], [0.04, 7.308, 7.165], [1.991, 8.847, 7.234], [2.052, 10.365, 5.095], [4.064, 0.058, 1.019], [4.129, 1.539, 3.022], [6.256, 2.858, 2.959], [6.284, 4.365, 1.019], [4.153, 0.165, 5.095], [4.129, 1.539, 7.169], [6.256, 2.858, 7.232], [6.269, 4.37, 5.095], [4.167, 5.655, 1.019], [4.131, 7.312, 3.027], [6.341, 8.734, 3.056], [6.267, 10.359, 1.019], [4.042, 5.749, 5.095], [4.131, 7.312, 7.164], [6.341, 8.734, 7.134], [6.267, 10.367, 5.095], [0.095, 0.093, 9.172], [0.032, 1.538, 11.174], [2.066, 2.958, 11.2], [2.05, 4.37, 9.172], [0.003, 0.204, 13.248], [0.032, 1.538, 15.322], [2.066, 2.958, 15.296], [2.03, 4.357, 13.248], [0.013, 5.828, 9.172], [0.04, 7.308, 11.179], [1.991, 8.847, 11.109], [2.052, 10.367, 9.172], [0.092, 5.923, 13.248], [0.04, 7.308, 15.317], [1.991, 8.847, 15.387], [2.052, 10.365, 13.248], [4.064, 0.058, 9.172], [4.129, 1.539, 11.175], [6.256, 2.858, 11.111], [6.284, 4.365, 9.172], [4.153, 0.165, 13.248], [4.129, 1.539, 15.321], [6.256, 2.858, 15.384], [6.269, 4.37, 13.248], [4.167, 5.655, 9.172], [4.131, 7.312, 11.179], [6.341, 8.734, 11.209], [6.267, 10.359, 9.172], [4.042, 5.749, 13.248], [4.131, 7.312, 15.316], [6.341, 8.734, 15.287], [6.267, 10.367, 13.248], [0.0, 0.0, 17.345], [0.0, 1.471, 19.426], [2.081, 2.942, 19.426], [2.081, 4.414, 17.345], [0.0, 0.0, 21.507], [0.0, 1.471, 23.587], [2.081, 2.942, 23.587], [2.081, 4.414, 21.507], [0.0, 0.0, 25.668], [0.0, 1.471, 27.749], [2.081, 2.942, 27.749], [2.081, 4.414, 25.668], [0.0, 0.0, 29.829], [0.0, 1.471, 31.91], [2.081, 2.942, 31.91], [2.081, 4.414, 29.829], [0.0, 5.885, 17.345], [0.0, 7.356, 19.426], [2.081, 8.828, 19.426], [2.081, 10.299, 17.345], [0.0, 5.885, 21.507], [0.0, 7.356, 23.587], [2.081, 8.828, 23.587], [2.081, 10.299, 21.507], [0.0, 5.885, 25.668], [0.0, 7.356, 27.749], [2.081, 8.828, 27.749], [2.081, 10.299, 25.668], [0.0, 5.885, 29.829], [0.0, 7.356, 31.91], [2.081, 8.828, 31.91], [2.081, 10.299, 29.829], [4.161, 0.0, 17.345], [4.161, 1.471, 19.426], [6.242, 2.942, 19.426], [6.242, 4.414, 17.345], [4.161, 0.0, 21.507], [4.161, 1.471, 23.587], [6.242, 2.942, 23.587], [6.242, 4.414, 21.507], [4.161, 0.0, 25.668], [4.161, 1.471, 27.749], [6.242, 2.942, 27.749], [6.242, 4.414, 25.668], [4.161, 0.0, 29.829], [4.161, 1.471, 31.91], [6.242, 2.942, 31.91], [6.242, 4.414, 29.829], [4.161, 5.885, 17.345], [4.161, 7.356, 19.426], [6.242, 8.828, 19.426], [6.242, 10.299, 17.345], [4.161, 5.885, 21.507], [4.161, 7.356, 23.587], [6.242, 8.828, 23.587], [6.242, 10.299, 21.507], [4.161, 5.885, 25.668], [4.161, 7.356, 27.749], [6.242, 8.828, 27.749], [6.242, 10.299, 25.668], [4.161, 5.885, 29.829], [4.161, 7.356, 31.91], [6.242, 8.828, 31.91], [6.242, 10.299, 29.829]]}, "superlattice_after_relaxing": {"cell_A": [[8.323, 0.0, 0.0], [0.0, 11.77, 0.0], [0.0, 0.0, 32.95]], "symbols": ["Zn", "Se", "Zn", "Se", "Zn", "Se", "Zn", "Se", "Zn", "Se", "Zn", "Se", "Zn", "Se", "Zn", "Te", "Zn", "Se", "Zn", "Se", "Zn", "Se", "Zn", "Te", "Zn", "Te", "Zn", "Te", "Zn", "Te", "Zn", "Te", "Zn", "Se", "Zn", "Se", "Zn", "Se", "Zn", "Se", "Zn", "Se", "Zn", "Se", "Zn", "Se", "Zn", "Te", "Zn", "Se", "Zn", "Se", "Zn", "Se", "Zn", "Te", "Zn", "Te", "Zn", "Te", "Zn", "Te", "Zn", "Te", "In", "P", "In", "P", "In", "P", "In", "P", "In", "P", "In", "P", "In", "P", "In", "P", "In", "P", "In", "P", "In", "P", "In", "P", "In", "P", "In", "P", "In", "P", "In", "P", "In", "P", "In", "P", "In", "P", "In", "P", "In", "P", "In", "P", "In", "P", "In", "P", "In", "P", "In", "P", "In", "P", "In", "P", "In", "P", "In", "P", "In", "P", "In", "P"], "positions_A": [[0.098, 0.154, 0.95], [0.031, 1.57, 2.996], [2.071, 2.983, 3.052], [2.078, 4.459, 1.054], [0.006, 0.231, 5.07], [0.03, 1.557, 7.157], [2.063, 2.974, 7.136], [2.029, 4.385, 5.096], [0.02, 5.919, 0.968], [0.044, 7.327, 3.042], [1.992, 8.859, 2.959], [2.067, 10.394, 1.029], [0.092, 5.945, 5.106], [0.038, 7.337, 7.166], [1.991, 8.87, 7.228], [2.055, 10.393, 5.086], [4.068, 0.131, 0.998], [4.131, 1.571, 3.034], [6.25, 2.899, 2.946], [6.269, 4.457, 1.023], [4.155, 0.19, 5.096], [4.13, 1.563, 7.166], [6.257, 2.88, 7.224], [6.268, 4.399, 5.088], [4.176, 5.832, 0.831], [4.132, 7.334, 2.975], [6.345, 8.735, 3.07], [6.26, 10.401, 1.06], [4.039, 5.775, 5.056], [4.129, 7.335, 7.137], [6.338, 8.758, 7.134], [6.269, 10.394, 5.092], [0.089, 0.112, 9.166], [0.024, 1.575, 11.156], [2.06, 2.987, 11.193], [2.052, 4.396, 9.162], [-0.012, 0.228, 13.213], [0.003, 1.578, 15.284], [2.063, 3.021, 15.359], [2.023, 4.378, 13.254], [0.017, 5.846, 9.165], [0.036, 7.333, 11.164], [1.989, 8.868, 11.104], [2.051, 10.392, 9.165], [0.086, 5.943, 13.22], [0.014, 7.399, 15.243], [1.981, 8.917, 15.425], [2.039, 10.393, 13.235], [4.067, 0.08, 9.164], [4.125, 1.576, 11.151], [6.248, 2.9, 11.113], [6.284, 4.394, 9.162], [4.143, 0.175, 13.19], [4.136, 1.574, 15.245], [6.234, 2.948, 15.452], [6.265, 4.397, 13.255], [4.171, 5.684, 9.155], [4.125, 7.331, 11.177], [6.335, 8.752, 11.238], [6.264, 10.374, 9.186], [4.036, 5.766, 13.248], [4.144, 7.414, 15.275], [6.34, 8.893, 15.43], [6.259, 10.395, 13.274], [-0.003, -0.052, 17.418], [-0.004, 1.448, 19.461], [2.074, 2.911, 19.406], [2.067, 4.328, 17.293], [0.002, -0.038, 21.531], [0.003, 1.447, 23.6], [2.082, 2.921, 23.578], [2.083, 4.387, 21.494], [0.004, -0.02, 25.684], [0.003, 1.431, 27.776], [2.084, 2.901, 27.743], [2.082, 4.381, 25.669], [0.008, -0.025, 29.879], [0.023, 1.438, 31.964], [2.086, 2.889, 31.834], [2.089, 4.4, 29.803], [-0.003, 5.788, 17.402], [-0.004, 7.338, 19.419], [2.078, 8.815, 19.411], [2.06, 10.262, 17.314], [0.002, 5.862, 21.508], [0.003, 7.326, 23.597], [2.082, 8.801, 23.597], [2.083, 10.265, 21.512], [0.004, 5.858, 25.687], [0.002, 7.332, 27.77], [2.084, 8.806, 27.752], [2.082, 10.278, 25.675], [0.01, 5.865, 29.865], [0.018, 7.262, 31.998], [2.087, 8.731, 31.861], [2.089, 10.271, 29.843], [4.154, -0.079, 17.367], [4.161, 1.441, 19.416], [6.244, 2.917, 19.442], [6.248, 4.322, 17.332], [4.16, -0.025, 21.509], [4.162, 1.447, 23.593], [6.245, 2.917, 23.595], [6.24, 4.392, 21.52], [4.164, -0.021, 25.683], [4.168, 1.433, 27.781], [6.249, 2.909, 27.755], [6.247, 4.383, 25.679], [4.166, -0.016, 29.894], [4.15, 1.43, 32.002], [6.249, 2.854, 31.846], [6.247, 4.395, 29.827], [4.157, 5.734, 17.511], [4.161, 7.339, 19.472], [6.24, 8.821, 19.411], [6.254, 10.258, 17.309], [4.159, 5.866, 21.545], [4.162, 7.332, 23.616], [6.244, 8.797, 23.585], [6.24, 10.269, 21.509], [4.164, 5.85, 25.684], [4.169, 7.341, 27.743], [6.249, 8.814, 27.724], [6.247, 10.282, 25.652], [4.165, 5.87, 29.816], [4.157, 7.256, 31.935], [6.249, 8.68, 31.787], [6.247, 10.271, 29.811]]}, "run_times": ["r²SCAN+rVV10 relaxation of a strained layer in VASP, 2 runs (4 to 32 atoms): 53 to 2,256 s each on 16 vCPUs (AMD EPYC, Intel Xeon).", "r²SCAN and HSE06 levels of a strained layer in VASP, 2 runs (4 to 32 atoms): 90 to 2,377 s each on 16 vCPUs (AMD EPYC, Intel Xeon).", "r²SCAN levels of a strained layer, without and with spin–orbit coupling, in VASP, 2 runs (4 to 32 atoms): 52 to 1,082 s each on 16 vCPUs (AMD EPYC, Intel Xeon).", "r²SCAN relaxation of the superlattice in VASP (128 atoms): 4,326 s on 60 vCPUs (AMD EPYC)."]}